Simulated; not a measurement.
{"material": "amorphous SiO₂/largely crystalline HfO₂ with an oxide layer of 75% Sr and 25% Ho", "family": "dipole layers between amorphous silica and largely crystalline hafnia", "design": {"dopant": "Sr", "codopant": "Ho", "share": 25}, "added_cations_1e14_per_cm2": {"Ho": 1.81, "Sr": 5.44}, "method": "Learned potentials made this structure. NEP89 quenched the two films, and PET-MAD relaxed them, and then, with every mass set to 25 u, melted the middle of the stack at 5000 K, held it at 3200 K for 4.5 ps, cooled it to 1400 K in 9 ps and then to 100 K, and relaxed it. r²SCAN in our DFT code at 500 eV (PAW, Γ point, dipole correction) then relaxed it for up to 12 steps, towards 0.12 eV/Å. Atoms tagged 0 stayed where the potentials put them, and those tagged 2 moved as one body. The undoped stacks' and crystalline oxides' values were calculated beforehand in our DFT code, with the same PAW files. A threshold shift is the vacuum step of a blank, which is the same stack with a layer of HfO₂, less this stack's. The learned potential is poor for open 4f shells, so it melted Y in place of Ho, and only the DFT relaxation tells the two apart. There Ho is trivalent, with its 4f electrons held in the core, so their levels are left out of the gap.", "check_against_measurements": "This method missed its check: for six elements, differences between mean shifts were 0.32 V off, where 0.25 was allowed and predicting no change gives 0.44. That supports a large change's direction, and not its size. The other quantities are unchecked. No measured shift was compared for Ho. Measured with Sr alone, in other stacks: the most negative of five caps of unknown dose (Kirsch et al., Applied Physics Letters, 2008), whose shifts were 0.25 to 0.6 V in size (Sivasubramani et al., VLSI Symposium 2007).", "limits": "There is no silicon channel, gate metal or fixed charge, and the layer was put at the interface by hand. The potentials have no explicit long-range electrostatics. PET-MAD's energies favour large dipoles more than r²SCAN's do, so it probably exaggerates differences between layers. The slab's free faces can set its gap. The melt's height is fixed by an assumed volume for each oxide, which the added thickness mostly repeats.", "note": "This is one small glass. Its step scatters from glass to glass by 0.6 to 1.2 V, depending on the layer, so only the mean of many is a prediction. A state's shares are as our DFT code divides it among the atoms, and another division would give other shares.", "caution": "Some of these results are doubtful; see the notes after them.", "zero_of_the_shifts": "The blank only adds HfO₂ to HfO₂, which should shift nothing, yet its vacuum step lies 0.26 ± 0.05 V from that of the stack with no layer, for an unknown cause. So the zero of these shifts is unsure by about that much, and those from the blank were mostly more negative than the measured ones.", "threshold_shift_of_all_cells_V": {"mean": -0.954, "standard_error": 0.081, "cells": 128, "mean_from_the_stack_with_no_layer": -0.689}, "r2SCAN": {"vacuum_step_hafnia_less_silica_eV": -0.398, "slab_gap_eV": 3.926, "highest_filled_state_shares": {"O": 0.94, "Si": 0.0, "Hf": 0.06, "Sr": 0.0, "Ho": 0.0}, "lowest_empty_state_shares": {"O": 0.58, "Si": 0.05, "Hf": 0.03, "Sr": 0.29, "Ho": 0.04}, "threshold_shift_V": -1.263, "largest_force_left_eV_per_angstrom": 0.092, "dopants": {"Ho": {"effective_coordination_number": 4.83, "oxygen_bond_angstrom": 2.217, "share_of_its_oxygens_on_Si": 0.82, "share_of_its_oxygens_on_Hf": 0.36}, "Sr": {"effective_coordination_number": 4.92, "oxygen_bond_angstrom": 2.525, "share_of_its_oxygens_on_Si": 0.62, "share_of_its_oxygens_on_Hf": 0.46}}, "Si_O_Si_bridges": 40, "oxygens_on_one_Si": 16, "O_O_bonds": 0}, "structure_from_the_learned_potentials": {"cell_angstrom": [10.5, 10.5, 29.0], "elements": "O O O O O O Si O O O O Si O Si O O O O O O Si Si O O O Si O O Si Si O O Si O O O Si Si O O O Si O Si O Si O O O O O Si Si Si O O Si Si O Si O Si O Si O O O Si O O O Si O Hf Hf O O Hf O Hf Hf O O Hf O O Hf O O O O O Hf Hf Hf O O O O O O Hf O Hf O O O Hf O Hf O Hf Hf Hf O O Hf O O O O O O Hf O O O O O O O O Hf O O O Hf Hf O O Hf Hf O O Sr Sr Sr O O Sr Sr Ho O O Ho O O O O Sr O", "tags": "01110010100100101010101110010100001011001011010001100111001001001101110112221122112222222111111122212222122211122111112121111222112112212122211111111111111111111", "positions_angstrom": [[5.513, 0.102, 5.499], [9.802, 1.032, 10.066], [1.159, 4.657, 10.704], [6.123, 6.981, 10.442], [1.048, 9.253, 6.263], [4.401, 6.578, 8.388], [4.3, 3.483, 9.614], [0.268, 1.223, 5.458], [4.462, 4.43, 13.542], [9.171, 1.807, 7.444], [7.974, 6.078, 5.33], [4.398, 0.543, 13.767], [6.774, 4.021, 6.308], [9.333, 6.546, 8.072], [9.686, 2.726, 12.112], [2.059, 8.61, 8.576], [0.431, 0.467, 12.65], [5.366, 3.629, 8.39], [9.277, 6.411, 9.693], [2.837, 3.448, 8.95], [5.166, 7.645, 9.364], [8.251, 4.642, 6.109], [2.144, 5.71, 12.985], [8.419, 8.139, 11.72], [4.402, 2.038, 10.346], [6.03, 10.327, 8.513], [4.247, 4.987, 6.345], [6.383, 0.374, 10.02], [10.263, 1.562, 8.597], [2.498, 8.464, 10.124], [8.074, 7.434, 7.517], [4.642, 2.486, 6.091], [9.298, 1.867, 5.824], [9.106, 3.44, 5.387], [1.848, 9.552, 11.105], [2.879, 0.58, 5.998], [5.751, 1.534, 11.055], [1.336, 5.971, 11.602], [4.71, 0.629, 7.973], [7.489, 8.835, 5.403], [2.956, 10.375, 13.384], [4.408, 0.924, 6.383], [10.371, 6.377, 12.1], [1.578, 9.784, 12.695], [7.22, 0.104, 7.46], [3.619, 5.848, 13.674], [5.75, 8.758, 8.276], [9.016, 5.047, 7.498], [2.831, 7.26, 6.442], [1.522, 2.101, 10.91], [5.353, 0.69, 12.414], [1.318, 0.357, 6.379], [1.547, 7.996, 7.169], [1.532, 3.351, 9.873], [3.329, 5.842, 15.275], [2.051, 7.019, 10.648], [7.268, 7.373, 6.084], [4.265, 6.544, 6.765], [6.649, 2.834, 11.344], [5.257, 3.793, 6.777], [1.049, 0.831, 7.916], [8.266, 7.179, 15.893], [5.643, 7.14, 6.123], [7.098, 10.354, 5.848], [4.34, 4.689, 10.621], [4.104, 8.566, 10.224], [0.276, 7.023, 7.452], [0.084, 1.563, 11.504], [4.623, 6.945, 13.083], [0.225, 3.117, 8.912], [8.124, 0.929, 5.186], [8.942, 6.721, 11.348], [3.973, 4.867, 18.058], [0.441, 1.869, 23.383], [0.442, 7.124, 23.381], [5.694, 3.022, 23.805], [2.162, 7.278, 19.927], [5.526, 3.527, 18.49], [9.195, 8.273, 23.806], [9.192, 9.708, 22.278], [0.276, 0.676, 19.679], [9.213, 9.844, 20.131], [2.186, 8.271, 23.808], [7.441, 7.125, 23.386], [7.441, 0.619, 21.797], [3.941, 0.619, 21.795], [2.192, 4.458, 22.285], [5.692, 8.273, 23.814], [9.192, 5.831, 23.755], [3.891, 7.622, 18.136], [6.077, 1.589, 18.703], [2.122, 4.717, 20.119], [4.015, 3.698, 15.435], [2.212, 8.661, 18.313], [7.43, 0.398, 19.646], [5.896, 7.076, 19.73], [7.445, 3.346, 21.99], [3.942, 5.87, 21.8], [0.445, 5.862, 21.802], [3.998, 1.894, 14.547], [0.443, 3.336, 21.992], [3.941, 7.121, 23.386], [5.689, 0.581, 23.752], [2.19, 9.706, 22.276], [3.708, 2.502, 19.145], [0.442, 8.586, 21.983], [2.194, 5.829, 23.756], [5.693, 4.462, 22.28], [7.737, 9.936, 17.942], [4.068, 0.59, 19.571], [7.962, 6.982, 17.533], [5.691, 9.71, 22.282], [9.195, 4.46, 22.284], [7.518, 5.999, 19.597], [5.667, 9.995, 20.186], [9.283, 4.679, 20.119], [2.204, 3.692, 18.352], [7.443, 4.329, 18.301], [2.19, 3.018, 23.813], [8.956, 1.81, 19.381], [3.942, 3.344, 21.995], [5.318, 10.12, 14.718], [5.654, 4.61, 20.177], [4.058, 6.308, 19.638], [0.416, 4.731, 18.053], [9.19, 0.579, 23.75], [3.942, 8.593, 21.997], [0.441, 0.612, 21.798], [0.875, 2.174, 18.524], [3.477, 10.383, 17.859], [7.44, 5.872, 21.802], [9.169, 7.233, 19.775], [9.266, 8.572, 18.195], [9.192, 3.021, 23.81], [5.69, 5.831, 23.754], [2.183, 10.175, 20.082], [7.442, 1.875, 23.379], [0.444, 6.098, 19.657], [7.441, 8.593, 21.995], [2.19, 0.576, 23.748], [3.941, 1.871, 23.381], [9.303, 3.419, 18.181], [0.375, 9.986, 18.083], [6.961, 7.48, 15.026], [8.528, 3.73, 10.145], [1.834, 0.71, 16.202], [6.39, 8.66, 12.683], [2.182, 8.725, 16.257], [9.304, 6.054, 15.3], [4.69, 8.003, 15.949], [9.208, 3.978, 14.171], [0.736, 7.445, 15.376], [9.333, 8.478, 16.055], [5.605, 3.233, 16.448], [5.843, 5.279, 11.874], [8.94, 2.722, 16.371], [2.378, 3.16, 16.376], [1.087, 8.572, 13.582], [8.052, 5.414, 11.837], [6.874, 1.051, 16.299], [0.532, 7.392, 17.946]]}, "structure_after_r2SCAN": {"cell_angstrom": [10.5, 10.5, 29.0], "elements": "O O O O O O Si O O O O Si O Si O O O O O O Si Si O O O Si O O Si Si O O Si O O O Si Si O O O Si O Si O Si O O O O O Si Si Si O O Si Si O Si O Si O Si O O O Si O O O Si O Hf Hf O O Hf O Hf Hf O O Hf O O Hf O O O O O Hf Hf Hf O O O O O O Hf O Hf O O O Hf O Hf O Hf Hf Hf O O Hf O O O O O O Hf O O O O O O O O Hf O O O Hf Hf O O Hf Hf O O Sr Sr Sr O O Sr Sr Ho O O Ho O O O O Sr O", "tags": "01110010100100101010101110010100001011001011010001100111001001001101110112221122112222222111111122212222122211122111112121111222112112212122211111111111111111111", "positions_angstrom": [[5.513, 0.102, 5.499], [9.823, 0.991, 10.05], [1.17, 4.655, 10.693], [6.19, 6.972, 10.375], [1.048, 9.253, 6.263], [4.401, 6.578, 8.388], [4.299, 3.512, 9.61], [0.268, 1.223, 5.458], [4.558, 4.535, 13.441], [9.171, 1.807, 7.444], [7.974, 6.078, 5.33], [4.493, 0.611, 13.683], [6.774, 4.021, 6.308], [9.333, 6.546, 8.072], [9.683, 2.698, 12.053], [2.059, 8.61, 8.576], [0.467, 0.447, 12.627], [5.366, 3.629, 8.39], [9.31, 6.386, 9.678], [2.837, 3.448, 8.95], [5.186, 7.636, 9.347], [8.251, 4.642, 6.109], [2.206, 5.726, 12.91], [8.518, 8.195, 11.599], [4.409, 2.067, 10.334], [6.03, 10.327, 8.513], [4.247, 4.987, 6.345], [6.42, 0.408, 9.986], [10.263, 1.562, 8.597], [2.53, 8.478, 10.107], [8.074, 7.434, 7.517], [4.642, 2.486, 6.091], [9.298, 1.867, 5.824], [9.106, 3.44, 5.387], [1.943, 9.634, 11.04], [2.879, 0.58, 5.998], [5.787, 1.582, 10.993], [1.358, 5.987, 11.564], [4.71, 0.629, 7.973], [7.489, 8.835, 5.403], [3.009, 10.489, 13.342], [4.408, 0.924, 6.383], [10.399, 6.373, 12.084], [1.674, 9.818, 12.632], [7.22, 0.104, 7.46], [3.682, 5.937, 13.56], [5.75, 8.758, 8.276], [9.016, 5.047, 7.498], [2.831, 7.26, 6.442], [1.533, 2.092, 10.899], [5.432, 0.714, 12.327], [1.318, 0.357, 6.379], [1.547, 7.996, 7.169], [1.537, 3.343, 9.873], [3.394, 5.964, 15.151], [2.035, 7.042, 10.598], [7.268, 7.373, 6.084], [4.265, 6.544, 6.765], [6.67, 2.897, 11.258], [5.257, 3.793, 6.777], [1.049, 0.831, 7.916], [8.454, 7.244, 15.633], [5.643, 7.14, 6.123], [7.098, 10.354, 5.848], [4.351, 4.734, 10.594], [4.136, 8.54, 10.223], [0.276, 7.023, 7.452], [0.097, 1.534, 11.48], [4.679, 7.017, 12.937], [0.229, 3.11, 8.913], [8.124, 0.929, 5.186], [8.991, 6.742, 11.32], [4.17, 4.887, 17.687], [0.634, 1.946, 23.079], [0.634, 7.201, 23.077], [5.887, 3.099, 23.5], [2.336, 7.357, 19.66], [5.74, 3.583, 18.199], [9.388, 8.35, 23.502], [9.385, 9.786, 21.973], [0.448, 0.735, 19.393], [9.397, 9.897, 19.823], [2.379, 8.348, 23.503], [7.634, 7.202, 23.082], [7.634, 0.696, 21.492], [4.134, 0.696, 21.49], [2.384, 4.535, 21.98], [5.885, 8.35, 23.51], [9.385, 5.908, 23.451], [4.06, 7.674, 17.883], [6.266, 1.649, 18.41], [2.357, 4.814, 19.819], [4.164, 3.818, 15.323], [2.403, 8.74, 18.058], [7.612, 0.457, 19.349], [6.066, 7.124, 19.431], [7.638, 3.423, 21.686], [4.134, 5.948, 21.495], [0.637, 5.939, 21.498], [4.167, 1.991, 14.421], [0.636, 3.413, 21.688], [4.134, 7.199, 23.082], [5.881, 0.658, 23.447], [2.383, 9.784, 21.972], [3.906, 2.573, 18.866], [0.634, 8.663, 21.679], [2.387, 5.906, 23.452], [5.886, 4.539, 21.976], [7.924, 10.012, 17.637], [4.264, 0.666, 19.278], [8.112, 7.075, 17.262], [5.884, 9.787, 21.978], [9.388, 4.537, 21.979], [7.697, 6.078, 19.297], [5.857, 10.059, 19.883], [9.488, 4.747, 19.826], [2.382, 3.745, 18.091], [7.646, 4.394, 18.038], [2.382, 3.095, 23.508], [9.133, 1.87, 19.132], [4.135, 3.422, 21.691], [5.431, 10.166, 14.588], [5.816, 4.679, 19.872], [4.229, 6.335, 19.348], [0.62, 4.817, 17.772], [9.383, 0.656, 23.446], [4.135, 8.67, 21.693], [0.634, 0.689, 21.494], [1.025, 2.282, 18.316], [3.665, 10.452, 17.579], [7.633, 5.949, 21.498], [9.358, 7.303, 19.48], [9.452, 8.654, 17.911], [9.385, 3.098, 23.505], [5.882, 5.908, 23.45], [2.369, 10.246, 19.785], [7.635, 1.952, 23.075], [0.634, 6.182, 19.366], [7.634, 8.67, 21.691], [2.383, 0.654, 23.444], [4.133, 1.948, 23.076], [9.519, 3.483, 17.958], [0.557, 10.074, 17.78], [7.148, 7.505, 14.746], [8.57, 3.772, 10.108], [1.999, 0.742, 15.906], [6.498, 8.725, 12.562], [2.372, 8.781, 16.013], [9.496, 6.101, 15.115], [4.882, 8.063, 15.752], [9.239, 4.063, 14.025], [0.947, 7.414, 15.238], [9.526, 8.533, 15.779], [5.844, 3.316, 16.166], [5.894, 5.325, 11.809], [9.116, 2.762, 16.163], [2.5, 3.197, 16.134], [1.263, 8.526, 13.431], [8.089, 5.446, 11.809], [7.101, 1.128, 16.008], [0.718, 7.471, 17.66]]}, "notes_on_the_results": {"known_limit": "Where our DFT code holds a lanthanide's 4f shell in the core, it uses pslibrary's PAW files with an added f projector. That projector was set by agreement with VASP, so a repeat in VASP isn't wholly independent. "}, "run_times": ["melt and quench of 2 cells with the learned potential PET-MAD, 64 runs (161 atoms): 2,515 to 6,656 s each on 4 vCPUs (AMD EPYC, Intel Xeon).", "r²SCAN relaxation in our DFT code, 128 runs (161 atoms): 128 to 1,848 s each on 16 vCPUs (AMD EPYC, Intel Xeon).", "HSE06 single point in our DFT code, 4 runs (161 atoms): 502 to 836 s each on 16 vCPUs (AMD EPYC, Intel Xeon)."]}